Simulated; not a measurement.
{"series": "Ag adatoms on TiN(111), with different endings", "what_changes": "the surface's ending", "about": "These values are gathered from the members' own records, and the series may have further members that aren't given here. A pair of members is compared in the methods that have both. The methods disagree on it if two put it in opposite orders, each by more than any stated margin, and it's otherwise too close to tell if one is within that margin. Signs are counted likewise. A percentage is null where the mean size is within the margin. Agreement between methods doesn't show that they're right.", "quantities": [{"quantity": "barrier for hopping, in the easiest direction, in eV", "methods_and_checks": ["Plane-wave PAW in the DFT code. Sites and paths were searched on a learned potential that was corrected to each member's first method, and were converged in every semilocal one, while any hybrid's values are single points. A barrier for hopping is the highest saddle on the lowest route that was found from the adatom's lowest site to a copy of it, less that site's energy. On flat faces, mostly of metals, r²SCAN+rVV10's barriers have a median error of 26% against 87 measurements, which misses our mark of 20%. Only 9 of them weren't on metals."], "members": [{"member": "TiN(111), with a full layer of F in the places of the next N", "note": "Its own record lists a doubt.", "r²SCAN+rVV10": 0.02}, {"member": "TiN(111), with a full layer of NH in the places of the next N", "note": "Its own record lists a doubt, and the adatom is only metastable on the surface. The search's lowest site opens no bond of the surface's caps. A separate start, with the atom inside one of the surface's bonds to H, ended with one N–H bond open, 0.70 eV lower in r²SCAN+rVV10. So any barriers are those of a metastable adatom, and the barrier to that reaction wasn't calculated. Any adsorption energy in this series is that of the opened structure.", "r²SCAN+rVV10": 0.027, "rev-vdW-DF2": 0.022, "RPBE": 0.014}, {"member": "TiN(111), with a full layer of O in the places of the next N", "r²SCAN+rVV10": 0.079, "rev-vdW-DF2": 0.05, "RPBE": 0.031}, {"member": "bare TiN(111), ending in Ti", "note": "Its own record lists a doubt.", "rev-vdW-DF2": 0.082, "r²SCAN+rVV10": 0.075, "RPBE": 0.064}], "agreement": {"margin": 0.02, "all methods": {"on_each_member's_sign": {"agree": 2, "disagree": 0, "too_close_to_tell": 1}, "on_each_pair's_order": {"agree": 1, "disagree": 0, "too_close_to_tell": 2}}, "rev-vdW-DF2 against r²SCAN+rVV10": {"on_each_member's_sign": {"agree": 3, "disagree": 0}, "on_each_pair's_order": {"agree": 2, "disagree": 0, "too_close_to_tell": 1}, "mean_difference": -0.009, "mean_absolute_difference_as_percent_of_the_mean_size": 22.7, "mean_absolute_difference_in_changes_between_members_as_percent_of_their_mean_size": 69.2}, "RPBE against r²SCAN+rVV10": {"on_each_member's_sign": {"agree": 2, "disagree": 0, "too_close_to_tell": 1}, "on_each_pair's_order": {"agree": 1, "disagree": 0, "too_close_to_tell": 2}, "mean_difference": -0.024, "mean_absolute_difference_as_percent_of_the_mean_size": 39.8, "mean_absolute_difference_in_changes_between_members_as_percent_of_their_mean_size": 71.2}}}, {"quantity": "adsorption energy, in eV", "methods_and_checks": ["Plane-wave PAW in the DFT code. Sites and paths were searched on a learned potential that was corrected to each member's first method, and were converged in every semilocal one, while any hybrid's values are single points. An adsorption energy is from the clean slab and the free atom, and is negative where the atom binds. Against 26 measured adsorption energies of metal atoms, nearly all on metals, r²SCAN+rVV10's median error is 26% (0.53 eV; always guessing the measured median gives 15%), and it binds too strongly in 21. That misses our mark of 10%."], "members": [{"member": "TiN(111), with a full layer of F in the places of the next N", "note": "Its own record lists a doubt.", "r²SCAN+rVV10": -0.21, "rev-vdW-DF2": -0.148, "RPBE": -0.024}, {"member": "TiN(111), with a full layer of NH in the places of the next N", "note": "Its own record lists a doubt, and the adatom is only metastable on the surface. The search's lowest site opens no bond of the surface's caps. A separate start, with the atom inside one of the surface's bonds to H, ended with one N–H bond open, 0.70 eV lower in r²SCAN+rVV10. So any barriers are those of a metastable adatom, and the barrier to that reaction wasn't calculated. Any adsorption energy in this series is that of the opened structure.", "r²SCAN+rVV10": -1.378, "rev-vdW-DF2": -1.085, "RPBE": -0.549}, {"member": "TiN(111), with a full layer of O in the places of the next N", "r²SCAN+rVV10": -1.287, "rev-vdW-DF2": -1.05, "RPBE": -0.531}, {"member": "bare TiN(111), ending in Ti", "note": "Its own record lists a doubt.", "rev-vdW-DF2": -3.078, "r²SCAN+rVV10": -3.228, "RPBE": -2.497}], "agreement": {"margin": 0.02, "all methods": {"on_each_member's_sign": {"agree": 4, "disagree": 0}, "on_each_pair's_order": {"agree": 5, "disagree": 0, "too_close_to_tell": 1}}, "rev-vdW-DF2 against r²SCAN+rVV10": {"on_each_member's_sign": {"agree": 4, "disagree": 0}, "on_each_pair's_order": {"agree": 6, "disagree": 0}, "mean_difference": 0.186, "mean_absolute_difference_as_percent_of_the_mean_size": 12.2, "mean_absolute_difference_in_changes_between_members_as_percent_of_their_mean_size": 8.5}, "RPBE against r²SCAN+rVV10": {"on_each_member's_sign": {"agree": 4, "disagree": 0}, "on_each_pair's_order": {"agree": 5, "disagree": 0, "too_close_to_tell": 1}, "mean_difference": 0.626, "mean_absolute_difference_as_percent_of_the_mean_size": 41.0, "mean_absolute_difference_in_changes_between_members_as_percent_of_their_mean_size": 21.4}}}]}